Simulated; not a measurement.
{"formula": "CuTi2Se4", "space_group": "Fd-3m", "property": "magnetic moments under pressure", "method": {"name": "r²SCAN, from cells of slightly less and more volume with the shape and atoms relaxed, at 0 K", "program": "dft", "known_error": "In our tests of r²SCAN on three strongly magnetic metals, the net moment's fall with pressure was within 12% of the measured one in two of them, but three times too small in YFe₂, and in 29 crystals whose d ln m/d ln V was 1 or more, another meta-GGA found no magnetic order in half, and typically differed by a factor of two in the rest."}, "notes": ["The remaining notes are on the crystal's structure and ground state.", "Without a U, r²SCAN can turn an insulating sulfide or selenide with moments into a metal, as r²SCAN did GaV₄S₈ in our tests, though most such metals had no gap in HSE06 either."], "caution": "The crystal's structure or ground state is in some doubt; see the notes after the results.", "values": {"log_moment_slope_with_log_volume": 1.21, "hydrostatic_bulk_modulus_GPa": 82.5}, "structure": {"origin_choice": 2, "cell": {"a": 10.52}, "sites": [["Cu", "8a", 0.125, 0.125, 0.125], ["Ti", "16d", 0.5, 0.5, 0.5], ["Se", "32e", 0.2545, 0.2545, 0.2545]], "relaxed_in": "r²SCAN", "starting_structure": "a calculated one from the Alexandria database"}, "ground_state": {"method": "r²SCAN", "program": "dft", "energy_above_hull_meV_per_atom": 4, "magnetic_order": "ferromagnetic"}, "notes_on_the_results": {"notes": ["With 2% less and more volume (steps of 0.02 in ln V), and the shape and atoms relaxed, in the same magnetic order, the pressure changes by +1.73 and −1.57 GPa, which is a bulk modulus of 82.5 GPa.", "The integral of the spin density's size, which is 0.20 μB per atom, changes by −2.00% when squeezed and by +2.84% when stretched, so d ln m/d ln V is 1.21. The net moment changes by −0.005 and +0.012 μB per formula unit.", "The remaining notes are on the crystal's structure and ground state.", "DFT often gives a metal weak moments that the real one lacks, so this one's may not be real."]}, "run_times": {"this_property": ["r²SCAN relaxation in a fixed cell, 3 runs (14 atoms, 7×7×7 k-mesh, spin-polarised, 2 steps): 16 to 32 s each on 16 vCPUs (Intel Xeon), summing to 70 s."]}}